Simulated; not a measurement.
{"material": "amorphous Ta₈₀Y₁₄Al₆ oxide", "nominal_atomic_percent": {"Al": 1.82, "O": 69.7, "Ta": 24.24, "Y": 4.24}, "how_its_cells_were_made": "The learned potential PET-MAD-S 1.6 cooled 6 melts of about 99 atoms (starting temperature 4200 to 4500 K) at 93 to 99 K/ps, with its pressure corrected to DFT's, to 45% of their starting temperature, and then to 300 K in a few ps. VASP, in r²SCAN+rVV10 without spin, then relaxed each glass's atoms and volume at 0 K. Springs kept the hot anions from pairing. So fast a quench leaves more disorder than a real glass has, and the composition may really crystallise or unmix.", "cell": "Number 3 of 6. One cell's values scatter about the glass's.", "atoms_in_the_cell": {"Al": 2, "O": 69, "Ta": 24, "Y": 4}, "structure": {"method": "A learned potential's quench, last relaxed in r²SCAN+rVV10 by our DFT code.", "cubic_cell_side_angstrom": 11.068, "positions_angstrom": {"Al": [[1.47, 7.07, 3.06], [7.16, 4.11, 2.34]], "O": [[6.93, 9.61, 10.17], [3.43, 5.0, 0.99], [2.38, 10.52, 1.15], [3.48, 2.26, 1.66], [0.19, 0.51, 3.16], [1.74, 2.57, 3.56], [1.49, 8.77, 9.97], [6.71, 3.04, 3.68], [5.47, 6.91, 4.7], [10.15, 1.39, 8.93], [1.9, 0.72, 9.6], [6.46, 9.2, 3.52], [3.49, 3.12, 8.62], [2.3, 5.62, 3.47], [10.88, 6.56, 2.81], [4.16, 1.47, 10.49], [4.45, 7.44, 2.31], [6.94, 1.15, 10.89], [9.79, 8.98, 3.59], [2.64, 0.99, 7.06], [4.41, 9.77, 5.79], [10.41, 6.81, 8.31], [1.13, 4.59, 6.91], [4.87, 9.98, 0.66], [9.49, 4.16, 10.9], [10.14, 5.43, 5.2], [3.98, 7.63, 10.89], [8.12, 9.17, 7.74], [8.8, 4.62, 2.23], [6.66, 0.02, 5.76], [5.61, 5.19, 10.3], [8.04, 6.84, 3.73], [6.08, 3.14, 1.26], [5.42, 8.01, 8.0], [2.39, 5.89, 8.61], [0.55, 4.2, 1.85], [9.76, 8.85, 10.1], [1.64, 9.32, 7.23], [9.46, 1.38, 1.64], [7.89, 6.96, 9.4], [4.05, 10.16, 8.73], [9.73, 7.91, 6.02], [8.83, 2.63, 6.1], [8.61, 0.38, 3.84], [6.1, 5.53, 2.2], [10.92, 9.64, 1.23], [0.51, 3.76, 9.55], [2.01, 10.83, 4.98], [9.73, 11.01, 6.43], [7.31, 6.55, 6.69], [4.17, 3.85, 3.48], [9.38, 7.11, 0.84], [9.91, 4.28, 7.77], [3.45, 7.48, 6.43], [0.61, 2.11, 6.03], [5.53, 1.24, 8.24], [1.38, 8.06, 4.49], [0.37, 6.22, 10.74], [0.93, 1.98, 0.83], [8.23, 9.91, 1.34], [4.8, 5.14, 7.17], [7.76, 3.09, 9.04], [10.27, 3.08, 4.03], [5.91, 0.49, 2.52], [3.84, 9.68, 3.24], [4.26, 1.21, 4.33], [1.81, 7.91, 1.55], [3.19, 3.23, 5.87], [6.66, 7.59, 1.0]], "Ta": [[5.26, 10.53, 4.28], [9.8, 10.5, 2.47], [2.31, 1.63, 5.15], [6.31, 7.36, 3.07], [3.71, 0.94, 8.63], [10.16, 5.32, 1.16], [9.76, 7.19, 4.31], [4.91, 6.12, 0.6], [8.06, 8.13, 10.79], [10.43, 3.7, 5.85], [3.07, 4.34, 7.35], [5.38, 6.8, 6.59], [0.19, 8.21, 11.07], [3.51, 8.95, 1.44], [2.47, 1.1, 0.35], [6.62, 10.76, 0.74], [9.56, 3.09, 9.26], [0.53, 5.39, 8.74], [5.18, 2.35, 2.82], [2.5, 9.05, 5.63], [2.6, 4.1, 2.48], [8.7, 7.47, 7.6], [8.42, 0.83, 5.58], [10.88, 2.23, 2.44]], "Y": [[3.18, 8.11, 8.73], [5.87, 2.93, 10.02], [0.48, 0.31, 7.69], [6.19, 10.14, 8.01]]}}, "density": {"method": "The volume that VASP's r²SCAN+rVV10 gave after the learned potential's quench.", "known_error": "It was 4% from the measured density (root mean square) in 45 oxide glasses and dense films.", "g_per_cm3": 7.17}, "thermal_conductivity": {"method": "Calculated by the harmonic theory of Allen and Feldman, in r²SCAN+rVV10 without spin, by our plane-wave PAW DFT code. That relaxed the cell's atoms again at its volume, to 0.003 eV/Å, and found its force constants by perturbation theory, at 500 eV and Γ. They were interpolated to 4×4×4 wavevectors, with the long-ranged forces of the Born charges. A mode's diffusivity sums its couplings to the others by the heat flux, and we gave that sum's delta function a Gaussian's standard deviation of 1.1 meV, which is four spacings of the lower half of the modes. The modes have Bose–Einstein statistics, and the structure is frozen at every temperature. Anharmonicity, the long free paths of sound waves, any electrons' heat and a film's interfaces are left out.", "known_error": "It usually reads low, and it failed its check on films. For about 55 bulk oxide glasses at room temperature, it gave a median 0.8 of the measured value, and 0.65 to 1.1 for eight in ten. About a quarter of those were measured as diffusivities, which we multiplied by our own heat capacities. For 19 oxide and nitride films the median was 0.8 too, but that range was 0.5 to 1.6, and it predicted the changes between one laboratory's films no better than assuming none. In–Zn and In–Ga–Zn oxides read 0.45 to 0.75, and no oxide of Hf or Zr could be checked. Other temperatures are nearly unchecked, and the cold values can be much lower still, as Si₃N₄'s was at 100 K.", "at_300_k_w_per_m_k": 0.673, "along_x_y_and_z_at_300_k_w_per_m_k": [0.634, 0.736, 0.648], "by_temperature_w_per_m_k": {"100 K": 0.349, "150 K": 0.471, "200 K": 0.559, "250 K": 0.624, "300 K": 0.673, "400 K": 0.738, "500 K": 0.776, "600 K": 0.8}}, "dielectric_response": {"method": "Perturbation theory in r²SCAN+rVV10 by our DFT code, on a shifted 2×2×2 mesh, with the ions' part from the harmonic modes at Γ. One soft mode can dominate that part in a cell.", "known_error": "These weren't themselves checked against measurements. In 356 oxide cells both constants were a median 2% above those of a method in VASP, whose static constant erred by about 25% against measured oxides. That one was 1.6 to 1.8 times too high for five of nine films with much La or Zr, and only 0.4 to 0.6 of the four highest measured constants, those of Nb₂O₅, SrTa₂O₆, LaLuO₃ and a bismuth borate.", "electronic_dielectric_constant": 4.11, "static_dielectric_constant": 20.6, "mean_born_charges_e": {"Al": 3.06, "O": -2.41, "Ta": 5.95, "Y": 4.3}}, "run_times": ["r²SCAN+rVV10 relaxation, perturbation theory with a field and Allen–Feldman sums in our DFT code (99 atoms): 429 s on 16 vCPUs (AMD EPYC)."]}